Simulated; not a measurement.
{"formula": "Pb", "space_group": "Fm-3m", "property": "relaxed structure and ground state", "method": {"name": "PBEsol", "program": "dft", "in_general": "The crystal is relaxed with density functional theory in a plane-wave PAW code, using PBEsol, a GGA functional, with spin. DFT starts from a learned potential's guess (PET-MAD or PET-OMat) where that lies near the starting structure, and from the starting structure too where the guess goes far. A few collinear magnetic orders are tried wherever a moment survives, and the relaxation keeps the starting symmetry unless such an order lowers it. All this is at 0 K, for perfectly ordered crystals, without zero-point energy, spin–orbit coupling, a Hubbard U or long-range dispersion forces."}, "values": {"volume_Å3_per_atom": 30.07, "density_g_per_cm3": 11.44, "formation_energy_eV_per_atom": 0.0, "band_gap_eV": 0.0, "magnetic_order": "none"}, "structure": {"cell": {"a": 4.936}, "sites": [["Pb", "4a", 0, 0, 0]], "relaxed_in": "PBEsol", "starting_structure": "a measured one from the Crystallography Open Database", "before_relaxation": {"space_group": "Fm-3m", "cell": {"a": 4.95}, "sites": [["Pb", "4a", 0, 0, 0]]}}, "measured": ["Measured at an unlisted temperature: a = 4.950 Å (Bouad et al., Journal of Solid State Chemistry 173, 189, 2003; COD 1531228). The relaxed volume is 0.8% smaller."], "notes_on_the_results": {"notes": ["Relaxed Pb: space group Fm-3m, 1 atom in the primitive cell, 30.07 Å³ per atom, 11.44 g/cm³", "Neighbours: Pb has 12 Pb at 3.49 Å [cuboctahedron].", "Formation energy: 0.000 eV per atom, from fcc Pb (space group Fm-3m).", "Magnetism: no moments survive from a start with parallel spins.", "Band gap (PBEsol): none, so it is a metal. The density of states at the Fermi level, averaged over about 0.1 eV, is 0.50 per eV per atom."]}, "run_times": {"this_calculation": ["PBEsol single point (1 atom, 7×7×7 k-mesh, spin-polarised): 2 s on 4 vCPUs (AMD EPYC).", "PBEsol relaxation, 2 runs (1 atom): 4 s (14×14×14 k-mesh, 4 steps) and 4 s (19×19×19 k-mesh, 3 steps) on 4 vCPUs (AMD EPYC).", "PBEsol single point with band energies (1 atom, 11×11×11 k-mesh, bands at 232 k-points): 2 s on 4 vCPUs (Intel Xeon).", "Together these used 48 vCPU-seconds."]}}